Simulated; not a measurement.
{"step": "CH3CH2OH* → CH3CH2O* + H*", "face": "Co(0001)", "about": "Part of a network of reactions for the thermal atomic layer deposition of Co on itself. The slab was cut from the crystal at rev-vdW-DF2's lattice (a = 2.478, c = 4.003 Å), and is 6.0 Å thick, with its lowest 50% of atoms held. It's a magnet in rev-vdW-DF2, with up to 1.7 μB on an atom, and the learned potentials that proposed its structures take no spin. In rev-vdW-DF2's tests of this slab with Cl, CO and an adatom, a finer k-mesh than the energies' moved an energy of adsorption by up to 0.02 eV (1.2%), a wider cell (where the site was the same) by 0.01 eV (0.7%), and more held layers by 0.02 eV (0.9%), where the percentages are of those energies' mean size. r²SCAN+rVV10 makes the clean slab a stronger magnet than rev-vdW-DF2 does (1.80 μB an atom against 1.67), and can stand apart on it: counted from CH₄ and H₂, it puts a C atom 0.67 eV higher, against at most 0.13 on the pure metals without spin.", "method": "Plane-wave PAW DFT in our DFT code. rev-vdW-DF2 made the structures and vibrations, from starts that learned potentials proposed, and r²SCAN+rVV10, optB88-vdW and RPBE are single points on those structures. optB88-vdW is close kin to rev-vdW-DF2, so their agreement shows little, and RPBE has no dispersion, so it binds large fragments too weakly. A star marks what is adsorbed. Each fragment is alone in its cell on a clean face, where a film that grows is crowded and rough. Energies are electronic, with no zero-point energy unless they say so. The slab is Co64, with its lowest 32 atoms held, in a cell of 0.85 nm² by 25 Å, with a dipole correction. Its k-mesh is 2×2 shifted for structures and 3×3 shifted for energies, which are extrapolated from a Gaussian smearing of 0.2 eV. Each energy had a search for lower electronic states. rev-vdW-DF2's also tested for a magnet, and the other methods have spin only where it found one. Wavenumbers are with the slab held still, so by the reduced mass the stretch of a bond to one of its atoms is too low, by up to about half where that atom is much the lighter. Reactants and products are each at their lowest found, and apart, from runs that aren't among those timed here. Free molecules and solids were relaxed in rev-vdW-DF2 too, in cells and meshes of their own, and each method has one cutoff for them and the slab. Atoms count as bonded within 1.22 times the sum of their covalent radii plus 0.1 Å, and hollows of different stacking aren't told apart.", "search": "The learned potential PET-MAD began 18 scans and 40 guesses with the bonds half made, and refined the lowest, which it also tried at 24 other places. Another learned potential climbed from 32 copies of the lowest tops. DFT tried 4 of the lowest paths, and a lower one may exist. Moves between sites and conformers are taken to be faster than the step. One calculator jumped between all these structures, which is the likely cause of any warning on its trajectory's energy.", "known_errors": ["Against 15 barriers of small molecules on Ru, Rh, Ir and NiAl, derived from measurements (three are those of functionals that match molecular beams, one of them RPBE), the mean absolute error was 0.41 eV (46% of the mean size) in rev-vdW-DF2, 0.50 (55%) in r²SCAN+rVV10, 0.35 (39%) in optB88-vdW and 0.16 (18%) in RPBE. On average rev-vdW-DF2 put the 7 from the gas 0.56 eV (77%) too low, the 5 splittings on the surface 0.29 eV (31%) too low and the 3 recombinations 0.28 eV (22%) too high. In rev-vdW-DF2, 29 differences between them of over 0.2 eV (0.87 on average) were 58% off, and 86% had the right sign. So rev-vdW-DF2 missed our pass mark (0.2 eV and 25%, with differences under 50% off and 85% right in sign). RPBE met it. Trends between faces are barely tested. No measured case had a halogen, a precursor or a large ligand, or was on Mo or a silicide.", "A random 162 steps were searched again on PET-MAD alone, about three times as hard and from another seed. In rev-vdW-DF2 its top was over 0.1 eV lower (about 14% of a typical barrier) in 24, and that much higher in 11. Only 10 of the lower ones were converged saddles that lead to the products, and those were at most 0.5 eV lower.", "As a test of the program alone, VASP made r²SCAN+rVV10 single points on the same structures for 1099 steps of smaller fragments without spin. Its barriers differed from our DFT code's by a mean 0.004 eV (0.6% of their mean size), and by at most 0.03."], "outcome": "The top is a saddle that was converged on DFT's forces, with a negative curvature along its mode. DFT relaxations from its two sides gave the structures before and after it. Those could stop at 0.05 eV/Å, so either may be a shelf and no true minimum.", "top_above_the_reactants_eV": {"rev-vdW-DF2": 0.73, "r²SCAN+rVV10": 0.58, "optB88-vdW": 0.79, "RPBE": 0.88, "range": "0.30 eV, 40% of their mean size (0.21 eV without RPBE)"}, "top_above_the_free_molecule_eV": {"rev-vdW-DF2": 0.09, "r²SCAN+rVV10": -0.21, "optB88-vdW": 0.08, "RPBE": 0.95, "range": "1.16 eV, 349% of their mean size (0.30 eV without RPBE)", "signs": "differ"}, "reaction_energy_eV": {"rev-vdW-DF2": -0.85, "r²SCAN+rVV10": -1.09, "optB88-vdW": -0.82, "RPBE": -0.57, "range": "0.52 eV, 62% of their mean size (0.27 eV without RPBE)", "signs": "agree"}, "rates": {"about": "By transition-state theory, at kT/h over the highest in free energy of the top and the two sides, with no tunnelling, diffusion or count of equivalent paths. Where two fragments meet, a constant is per site, and is to be multiplied by both coverages. The adsorbate's atoms vibrate harmonically on a rigid slab, with imaginary modes and those under 50 cm⁻¹ raised to that, which understates the entropy of what is loosely bound.", "°C": [200, 300, 400], "forward": {"rev-vdW-DF2_zero_point_change_to_the_top_eV": -0.19, "rev-vdW-DF2_prefactor_over_the_top_at_300_°C_per_s": "3.7e+12", "log10_rate_constant_per_s": {"rev-vdW-DF2": [6.7, 7.8, 8.6], "r²SCAN+rVV10": [8.4, 9.2, 9.7], "optB88-vdW": [6.2, 7.3, 8.1], "RPBE": [5.1, 6.5, 7.4], "range": [3.3, 2.7, 2.3], "range_without_RPBE": [2.2, 1.9, 1.6]}}, "backward": {"rev-vdW-DF2_zero_point_change_to_the_top_eV": -0.08, "rev-vdW-DF2_prefactor_over_the_top_at_300_°C_per_s": "4.0e+13", "log10_rate_constant_per_s": {"rev-vdW-DF2": [-2.5, 0.4, 2.4], "r²SCAN+rVV10": [-3.4, -0.4, 1.8], "optB88-vdW": [-2.8, 0.2, 2.2], "RPBE": [-1.1, 1.6, 3.4], "range": [2.3, 2.0, 1.6], "range_without_RPBE": [0.9, 0.8, 0.6]}}, "from_the_gas": {"about": "Of an ideal gas that is trapped at every collision, and then either leaves or takes this step, on 15 sites a nm².", "collisions_per_site_and_s_at_10_Pa": [12000.0, 11000.0, 10000.0], "log10_chance_per_collision": {"rev-vdW-DF2": [-3.3, -3.2, -3.2], "r²SCAN+rVV10": [-0.4, -0.7, -1.0], "optB88-vdW": [-3.2, -3.2, -3.1], "RPBE": [-12.4, -10.8, -9.6], "range": [12.0, 10.1, 8.6], "range_without_RPBE": [2.9, 2.5, 2.2]}}}, "in_rev-vdW-DF2": {"apart": {"CH3CH2OH*": "O to 1 Co", "CH3CH2O*": "O to 3 Co", "H*": "H to 3 Co"}, "along_the_path": {"before": {"eV_against_the_top_on_the_structures_mesh": -0.72, "parting_O8–H9_Å": 0.98, "bonded": "O to 1 Co"}, "top": {"eV_against_the_top_on_the_structures_mesh": 0.0, "parting_O8–H9_Å": 1.24, "bonded": "O to 3 Co"}, "after": {"eV_against_the_top_on_the_structures_mesh": -1.5, "parting_O8–H9_Å": 2.71, "bonded": "O to 3 Co; H to 3 Co"}}, "at_the_top": {"bonds_to_the_slab_Å": {"O8–Co(s)": [2.18, 2.2, 2.22]}, "own_bonds_Å": {"C1–H2": 1.1, "C1–H3": 1.1, "C1–H4": 1.1, "C1–C5": 1.51, "C5–H6": 1.1, "C5–H7": 1.1, "C5–O8": 1.46, "O8–H9": 1.24}, "bader_charge_e": -0.3, "bader_charges_e": {"C1": 0.03, "H2": 0.01, "H3": 0.01, "H4": 0.01, "C5": 0.43, "H6": 0.03, "H7": 0.02, "O8": -1.04, "H9": 0.2}, "work_function_eV": {"clean": 5.21, "with_it": 4.29}, "d_band_centre_of_the_bonded_atoms_when_clean_eV": -1.39, "moment_of_the_cell_μB": {"clean": 106.89, "with_it": 106.72}, "largest_move_of_a_slab_atom_Å": 0.09, "wavenumbers_cm-1": "1157i 42 59 85 138 179 252 288 433 596 785 822 975 1071 1110 1242 1274 1332 1360 1427 1434 1451 2936 2943 2984 3008 3014", "structure_Å": "C1 0.00 0.00 3.54; H2 -0.09 -0.02 4.64; H3 -0.94 -0.38 3.10; H4 0.13 1.05 3.22; C5 1.18 -0.84 3.11; H6 1.06 -1.90 3.39; H7 2.13 -0.47 3.52; O8 1.31 -0.82 1.65; H9 2.34 -0.26 1.26; Co(s) 0.01 -1.58 0.07; Co(s) 2.54 -1.65 0.01; Co(s) 1.22 0.64 0.01"}}, "notes": ["No barrier was sought between the gas and its adsorbed state."], "run_times": ["a search for a fragment's poses with the learned potential PET-MAD (73 atoms): 787 s on 16 vCPUs (Intel Xeon).", "a search for a step's saddles with the learned potential PET-MAD (73 atoms): 594 s on 16 vCPUs (AMD EPYC).", "rev-vdW-DF2 search for a saddle and its ends in our DFT code, with the learned potential PET-MAD choosing the steps, 2 runs (73 atoms): 1,106 to 3,151 s each on 16 vCPUs (AMD EPYC, Intel Xeon).", "rev-vdW-DF2 relaxation of a slab in our DFT code (64 atoms): 82 s on 16 vCPUs (Intel Xeon).", "rev-vdW-DF2 single point on a slab in our DFT code, with a search for lower electronic states, 3 runs (64 to 73 atoms): 125 to 431 s each on 16 vCPUs (AMD EPYC, Intel Xeon).", "r²SCAN+rVV10 single point on a slab in our DFT code, with a search for lower electronic states, 2 runs (64 to 73 atoms): 301 to 398 s each on 16 vCPUs (AMD EPYC).", "optB88-vdW single point on a slab in our DFT code, with a search for lower electronic states, 2 runs (64 to 73 atoms): 136 to 213 s each on 16 vCPUs (AMD EPYC).", "RPBE single point on a slab in our DFT code, with a search for lower electronic states, 2 runs (64 to 73 atoms): 103 to 203 s each on 16 vCPUs (AMD EPYC).", "searches for saddles and their ends with a learned potential, and not DFT (73 atoms): 18 s on one shared H100.", "rev-vdW-DF2 force constants of an adsorbate by finite differences in our DFT code, 2 runs (73 atoms): 631 to 2,184 s each on 16 vCPUs (AMD EPYC, Intel Xeon)."]}